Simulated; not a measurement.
{"formula": "K2BiF5", "space_group": "Pnma", "property": "infrared spectrum", "method": {"name": "r²SCAN, from the harmonic vibrations at Γ and the Born charges", "program": "dft", "known_error": "In our tests of r²SCAN on 200 measured infrared and Raman lines of 41 crystals, half of the frequencies were within 1.6% and nine in ten within 7%, soft ones worst, but no intensity was compared with a measurement."}, "notes": ["By symmetry, the optical modes are 14Ag + 10B1g + 14B2g + 10B3g, seen in Raman spectra alone; 13B1u + 9B2u + 13B3u, seen in infrared spectra alone; and 10Au, seen in neither.", "Only a few kinds of bond are examined in naming a mode's motion, so it may also stretch others.", "The lines are at their harmonic, transverse frequencies. Stability away from Γ wasn't calculated. Intensities are areas, averaged over directions and for a mole of the formula as it's written. A relative one has the largest as 100, and is null where symmetry forbids the line. Brackets give the direction of the field that is absorbed. Only the main shares of the kinetic energy are given.", "The values leave out spin–orbit coupling.", "The remaining notes are on the crystal's structure and ground state.", "Without spin–orbit coupling, the gap in r²SCAN of a compound of Pb, Bi or Po can be far wider than the real one, as it is in PbTe and Bi₂Te₃.", "With spin–orbit coupling a gap in r²SCAN is usually too narrow, so it needn't be nearer the real one than the gap without."], "caution": "Some of these results are doubtful; see the notes after them.", "structure": {"cell": {"a": 11.195, "b": 7.514, "c": 6.617}, "sites": [["K", "8d", 0.1689, 0.0022, 0.0078], ["Bi", "4c", 0.044, 0.25, 0.5682], ["F", "4c", 0.1713, 0.25, 0.3143], ["F", "4c", 0.2189, 0.25, 0.7256], ["F", "4c", 0.4933, 0.25, 0.5967], ["F", "8d", 0.0951, 0.5414, 0.6176]], "relaxed_in": "r²SCAN", "starting_structure": "a calculated one from the Materials Project"}, "values": {"infrared_active_lines": 35, "strongest_line_cm-1": 170, "its_intensity_km_per_mol": 399, "total_intensity_km_per_mol": 1907, "highest_polar_longitudinal_frequency_cm-1": 442, "lines": [{"frequency_cm-1": 42, "symmetry": "Au", "relative_intensity": null, "raman_active": false, "kinetic_energy": "Bi 68%, F 20%"}, {"frequency_cm-1": 48, "symmetry": "B3u (∥ a)", "relative_intensity": 0, "raman_active": false, "kinetic_energy": "Bi 71%, F 22%"}, {"frequency_cm-1": 52, "symmetry": "Ag", "relative_intensity": null, "raman_active": true, "kinetic_energy": "Bi 51%, F 27%, K 22%"}, {"frequency_cm-1": 54, "symmetry": "B2g", "relative_intensity": null, "raman_active": true, "kinetic_energy": "Bi 73%, F 19%"}, {"frequency_cm-1": 54, "symmetry": "B1u (∥ c)", "relative_intensity": 0, "raman_active": false, "kinetic_energy": "Bi 70%, F 22%"}, {"frequency_cm-1": 59, "symmetry": "B3g", "relative_intensity": null, "raman_active": true, "kinetic_energy": "F 70%, K 30%"}, {"frequency_cm-1": 66, "symmetry": "B1g", "relative_intensity": null, "raman_active": true, "kinetic_energy": "K 64%, F 36%"}, {"frequency_cm-1": 69, "symmetry": "Au", "relative_intensity": null, "raman_active": false, "kinetic_energy": "K 76%"}, {"frequency_cm-1": 71, "symmetry": "Ag", "relative_intensity": null, "raman_active": true, "kinetic_energy": "Bi 71%, F 18%"}, {"frequency_cm-1": 72, "symmetry": "B2g", "relative_intensity": null, "raman_active": true, "kinetic_energy": "Bi 78%, F 18%"}, {"frequency_cm-1": 79, "symmetry": "B2u (∥ b)", "relative_intensity": 3, "raman_active": false, "kinetic_energy": "K 60%, Bi 28%"}, {"frequency_cm-1": 79, "symmetry": "Au", "relative_intensity": null, "raman_active": false, "kinetic_energy": "F 64%, K 30%"}, {"frequency_cm-1": 81, "symmetry": "B3g", "relative_intensity": null, "raman_active": true, "kinetic_energy": "K 61%, F 21%, Bi 18%"}, {"frequency_cm-1": 83, "symmetry": "B1g", "relative_intensity": null, "raman_active": true, "kinetic_energy": "F 62%, K 37%"}, {"frequency_cm-1": 94, "symmetry": "Ag", "relative_intensity": null, "raman_active": true, "kinetic_energy": "Bi 37%, F 36%, K 26%"}, {"frequency_cm-1": 98, "symmetry": "B2u (∥ b)", "relative_intensity": 0, "raman_active": false, "kinetic_energy": "F 97%"}, {"frequency_cm-1": 105, "symmetry": "B1u (∥ c)", "relative_intensity": 6, "raman_active": false, "kinetic_energy": "K 64%, F 25%"}, {"frequency_cm-1": 106, "symmetry": "B2g", "relative_intensity": null, "raman_active": true, "kinetic_energy": "F 80%"}, {"frequency_cm-1": 107, "symmetry": "B3g", "relative_intensity": null, "raman_active": true, "kinetic_energy": "Bi 39%, K 39%, F 22%"}, {"frequency_cm-1": 109, "symmetry": "B3u (∥ a)", "relative_intensity": 6, "raman_active": false, "kinetic_energy": "K 46%, F 42%"}, {"frequency_cm-1": 109, "symmetry": "B2u (∥ b)", "relative_intensity": 3, "raman_active": false, "kinetic_energy": "K 96%"}, {"frequency_cm-1": 113, "symmetry": "Au", "relative_intensity": null, "raman_active": false, "kinetic_energy": "F 55%, K 44%"}, {"frequency_cm-1": 116, "symmetry": "B1g", "relative_intensity": null, "raman_active": true, "kinetic_energy": "Bi 54%, F 27%, K 19%"}, {"frequency_cm-1": 120, "symmetry": "B1g", "relative_intensity": null, "raman_active": true, "kinetic_energy": "K 69%, Bi 17%"}, {"frequency_cm-1": 122, "symmetry": "B1u (∥ c)", "relative_intensity": 3, "raman_active": false, "kinetic_energy": "K 83%"}, {"frequency_cm-1": 123, "symmetry": "Ag", "relative_intensity": null, "raman_active": true, "kinetic_energy": "F 50%, K 50%"}, {"frequency_cm-1": 126, "symmetry": "B2g", "relative_intensity": null, "raman_active": true, "kinetic_energy": "K 67%, F 31%"}, {"frequency_cm-1": 127, "symmetry": "B2u (∥ b)", "relative_intensity": 39, "raman_active": false, "kinetic_energy": "F 98%", "motion": "stretches Bi–F"}, {"frequency_cm-1": 129, "symmetry": "B3u (∥ a)", "relative_intensity": 3, "raman_active": false, "kinetic_energy": "F 68%, K 27%"}, {"frequency_cm-1": 129, "symmetry": "Ag", "relative_intensity": null, "raman_active": true, "kinetic_energy": "F 74%, K 25%"}, {"frequency_cm-1": 130, "symmetry": "B1u (∥ c)", "relative_intensity": 0, "raman_active": false, "kinetic_energy": "F 62%, K 32%"}, {"frequency_cm-1": 131, "symmetry": "Au", "relative_intensity": null, "raman_active": false, "kinetic_energy": "F 51%, K 46%"}, {"frequency_cm-1": 136, "symmetry": "B3g", "relative_intensity": null, "raman_active": true, "kinetic_energy": "K 73%, F 26%"}, {"frequency_cm-1": 138, "symmetry": "B1u (∥ c)", "relative_intensity": 0, "raman_active": false, "kinetic_energy": "F 82%"}, {"frequency_cm-1": 139, "symmetry": "Ag", "relative_intensity": null, "raman_active": true, "kinetic_energy": "K 90%"}, {"frequency_cm-1": 144, "symmetry": "B1g", "relative_intensity": null, "raman_active": true, "kinetic_energy": "K 94%"}, {"frequency_cm-1": 145, "symmetry": "Au", "relative_intensity": null, "raman_active": false, "kinetic_energy": "K 68%, F 29%"}, {"frequency_cm-1": 146, "symmetry": "B3g", "relative_intensity": null, "raman_active": true, "kinetic_energy": "F 59%, K 41%"}, {"frequency_cm-1": 147, "symmetry": "B2g", "relative_intensity": null, "raman_active": true, "kinetic_energy": "K 74%, F 24%"}, {"frequency_cm-1": 148, "symmetry": "B3u (∥ a)", "relative_intensity": 0, "raman_active": false, "kinetic_energy": "F 67%, K 28%"}, {"frequency_cm-1": 152, "symmetry": "B2u (∥ b)", "relative_intensity": 0, "raman_active": false, "kinetic_energy": "K 86%"}, {"frequency_cm-1": 153, "symmetry": "B3u (∥ a)", "relative_intensity": 0, "raman_active": false, "kinetic_energy": "K 56%, F 38%"}, {"frequency_cm-1": 162, "symmetry": "B2g", "relative_intensity": null, "raman_active": true, "kinetic_energy": "F 67%, K 31%"}, {"frequency_cm-1": 163, "symmetry": "B1g", "relative_intensity": null, "raman_active": true, "kinetic_energy": "F 88%"}, {"frequency_cm-1": 163, "symmetry": "Au", "relative_intensity": null, "raman_active": false, "kinetic_energy": "F 79%, K 19%"}, {"frequency_cm-1": 170, "symmetry": "Ag", "relative_intensity": null, "raman_active": true, "kinetic_energy": "K 58%, F 39%"}, {"frequency_cm-1": 170, "symmetry": "B3u (∥ a)", "relative_intensity": 30, "raman_active": false, "kinetic_energy": "K 58%, F 42%"}, {"frequency_cm-1": 170, "symmetry": "B2u (∥ b)", "relative_intensity": 100, "raman_active": false, "kinetic_energy": "F 72%, K 24%"}, {"frequency_cm-1": 171, "symmetry": "B1u (∥ c)", "relative_intensity": 11, "raman_active": false, "kinetic_energy": "F 51%, K 48%"}, {"frequency_cm-1": 171, "symmetry": "B3g", "relative_intensity": null, "raman_active": true, "kinetic_energy": "F 42%, K 39%, Bi 19%"}, {"frequency_cm-1": 175, "symmetry": "Ag", "relative_intensity": null, "raman_active": true, "kinetic_energy": "F 81%"}, {"frequency_cm-1": 180, "symmetry": "B2g", "relative_intensity": null, "raman_active": true, "kinetic_energy": "F 72%, K 24%"}, {"frequency_cm-1": 182, "symmetry": "B3u (∥ a)", "relative_intensity": 0, "raman_active": false, "kinetic_energy": "F 59%, K 41%"}, {"frequency_cm-1": 185, "symmetry": "B1g", "relative_intensity": null, "raman_active": true, "kinetic_energy": "F 90%"}, {"frequency_cm-1": 186, "symmetry": "B1u (∥ c)", "relative_intensity": 6, "raman_active": false, "kinetic_energy": "F 69%, K 29%"}, {"frequency_cm-1": 186, "symmetry": "B2u (∥ b)", "relative_intensity": 0, "raman_active": false, "kinetic_energy": "F 96%"}, {"frequency_cm-1": 187, "symmetry": "B3g", "relative_intensity": null, "raman_active": true, "kinetic_energy": "F 90%"}, {"frequency_cm-1": 190, "symmetry": "Au", "relative_intensity": null, "raman_active": false, "kinetic_energy": "F 97%"}, {"frequency_cm-1": 191, "symmetry": "B2g", "relative_intensity": null, "raman_active": true, "kinetic_energy": "K 67%, F 22%"}, {"frequency_cm-1": 200, "symmetry": "B1g", "relative_intensity": null, "raman_active": true, "kinetic_energy": "F 94%"}, {"frequency_cm-1": 206, "symmetry": "B3g", "relative_intensity": null, "raman_active": true, "kinetic_energy": "F 86%"}, {"frequency_cm-1": 221, "symmetry": "Ag", "relative_intensity": null, "raman_active": true, "kinetic_energy": "F 99%", "motion": "stretches Bi–F"}, {"frequency_cm-1": 221, "symmetry": "B2g", "relative_intensity": null, "raman_active": true, "kinetic_energy": "F 97%", "motion": "stretches Bi–F"}, {"frequency_cm-1": 224, "symmetry": "Au", "relative_intensity": null, "raman_active": false, "kinetic_energy": "F 93%", "motion": "stretches Bi–F"}, {"frequency_cm-1": 224, "symmetry": "B2u (∥ b)", "relative_intensity": 46, "raman_active": false, "kinetic_energy": "F 92%", "motion": "stretches Bi–F"}, {"frequency_cm-1": 244, "symmetry": "B3u (∥ a)", "relative_intensity": 54, "raman_active": false, "kinetic_energy": "F 69%, Bi 21%", "motion": "stretches Bi–F"}, {"frequency_cm-1": 245, "symmetry": "B1u (∥ c)", "relative_intensity": 94, "raman_active": false, "kinetic_energy": "F 80%, Bi 18%", "motion": "stretches Bi–F"}, {"frequency_cm-1": 255, "symmetry": "Ag", "relative_intensity": null, "raman_active": true, "kinetic_energy": "F 87%"}, {"frequency_cm-1": 255, "symmetry": "B1u (∥ c)", "relative_intensity": 16, "raman_active": false, "kinetic_energy": "F 90%"}, {"frequency_cm-1": 260, "symmetry": "B3u (∥ a)", "relative_intensity": 6, "raman_active": false, "kinetic_energy": "F 81%, Bi 16%", "motion": "stretches Bi–F"}, {"frequency_cm-1": 274, "symmetry": "B2g", "relative_intensity": null, "raman_active": true, "kinetic_energy": "F 97%"}, {"frequency_cm-1": 274, "symmetry": "B3g", "relative_intensity": null, "raman_active": true, "kinetic_energy": "F 84%, Bi 16%", "motion": "stretches Bi–F"}, {"frequency_cm-1": 276, "symmetry": "B2u (∥ b)", "relative_intensity": 1, "raman_active": false, "kinetic_energy": "F 96%"}, {"frequency_cm-1": 285, "symmetry": "Ag", "relative_intensity": null, "raman_active": true, "kinetic_energy": "F 90%", "motion": "stretches Bi–F"}, {"frequency_cm-1": 285, "symmetry": "B1g", "relative_intensity": null, "raman_active": true, "kinetic_energy": "F 85%", "motion": "stretches Bi–F"}, {"frequency_cm-1": 290, "symmetry": "B3u (∥ a)", "relative_intensity": 15, "raman_active": false, "kinetic_energy": "F 97%", "motion": "stretches Bi–F"}, {"frequency_cm-1": 291, "symmetry": "Au", "relative_intensity": null, "raman_active": false, "kinetic_energy": "F 98%"}, {"frequency_cm-1": 292, "symmetry": "B2g", "relative_intensity": null, "raman_active": true, "kinetic_energy": "F 84%", "motion": "stretches Bi–F"}, {"frequency_cm-1": 297, "symmetry": "B1u (∥ c)", "relative_intensity": 5, "raman_active": false, "kinetic_energy": "F 100%", "motion": "stretches Bi–F"}, {"frequency_cm-1": 313, "symmetry": "B3u (∥ a)", "relative_intensity": 7, "raman_active": false, "kinetic_energy": "F 97%", "motion": "stretches Bi–F"}, {"frequency_cm-1": 315, "symmetry": "B3g", "relative_intensity": null, "raman_active": true, "kinetic_energy": "F 99%", "motion": "stretches Bi–F"}, {"frequency_cm-1": 326, "symmetry": "B1g", "relative_intensity": null, "raman_active": true, "kinetic_energy": "F 98%", "motion": "stretches Bi–F"}, {"frequency_cm-1": 326, "symmetry": "Ag", "relative_intensity": null, "raman_active": true, "kinetic_energy": "F 97%", "motion": "stretches Bi–F"}, {"frequency_cm-1": 329, "symmetry": "Ag", "relative_intensity": null, "raman_active": true, "kinetic_energy": "F 99%", "motion": "stretches Bi–F"}, {"frequency_cm-1": 334, "symmetry": "B1u (∥ c)", "relative_intensity": 0, "raman_active": false, "kinetic_energy": "F 92%", "motion": "stretches Bi–F"}, {"frequency_cm-1": 337, "symmetry": "B2g", "relative_intensity": null, "raman_active": true, "kinetic_energy": "F 97%", "motion": "stretches Bi–F"}, {"frequency_cm-1": 344, "symmetry": "B2g", "relative_intensity": null, "raman_active": true, "kinetic_energy": "F 98%", "motion": "stretches Bi–F"}, {"frequency_cm-1": 357, "symmetry": "B1u (∥ c)", "relative_intensity": 12, "raman_active": false, "kinetic_energy": "F 94%", "motion": "stretches Bi–F"}, {"frequency_cm-1": 364, "symmetry": "B3u (∥ a)", "relative_intensity": 3, "raman_active": false, "kinetic_energy": "F 96%", "motion": "stretches Bi–F"}, {"frequency_cm-1": 407, "symmetry": "Ag", "relative_intensity": null, "raman_active": true, "kinetic_energy": "F 97%", "motion": "stretches Bi–F"}, {"frequency_cm-1": 421, "symmetry": "B2g", "relative_intensity": null, "raman_active": true, "kinetic_energy": "F 94%", "motion": "stretches Bi–F"}, {"frequency_cm-1": 428, "symmetry": "B3u (∥ a)", "relative_intensity": 7, "raman_active": false, "kinetic_energy": "F 98%", "motion": "stretches Bi–F"}, {"frequency_cm-1": 441, "symmetry": "B1u (∥ c)", "relative_intensity": 0, "raman_active": false, "kinetic_energy": "F 95%", "motion": "stretches Bi–F"}]}, "ground_state": {"method": "r²SCAN", "program": "dft", "energy_above_hull_meV_per_atom": 0, "magnetic_order": "none"}, "notes_on_the_results": {"notes": ["The second strongest line, at 245 cm⁻¹, is 94% as strong as the strongest, so a small error could make them change places.", "The Born charges, as means over directions and each element's atoms, are 1.19 for K, 3.87 for Bi and −1.25 for F. A line's dipole needn't follow from the mean Born charges, since their principal values run from −2.25 to −0.62 for F.", "The remaining notes are on the crystal's structure and ground state.", "Learned potentials relaxed some other structures of this formula and put them higher, and DFT didn't calculate them, so one may still be lower.", "The ground state's band edges weren't searched for again with spin–orbit coupling, so its gap with that may be too wide."]}, "run_times": {"this_property": ["r²SCAN DFPT Γ-point phonons, permittivity and Born charges with their ground state (32 atoms, 18 k-points, further k-points of its own for the field's response): 45 s on 16 vCPUs (AMD EPYC)."]}}